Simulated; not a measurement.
{"formula": "Zn3B7O13Cl", "space_group": "R3c", "property": "orbital make-up of the electronic states", "method": {"name": "r²SCAN, with Löwdin's projections of the states", "program": "our DFT code", "known_error": "In our tests on 61 crystals, our DFT code and VASP agreed within 0.05 eV on a centre and 1 point on a share nine times in ten, but another choice of orbitals often changes a share by 10 to 60% of itself, and typically moves a centre by 0.1 eV, or by 0.3 for an early metal's d and 0.7 for a metal's p."}, "notes": ["Our DFT code projects the states on free atoms' orbitals, made orthogonal by Löwdin's method, and our own script averages over energy, so counts and shares are approximate.", "A shell's centre is the mean energy of the middle 80% of its filled states, over all its element's atoms, and its marks are the means around their 10% and 90% points. Its count includes its share of the bonds, so a formally empty shell has one too.", "What a shell has below the lowest energy that is counted, as in the 2s bands of N, O and F, is left out, so its count can be short.", "In our tests against measurement (in arXiv:1505.05245 and arXiv:2007.11150), r²SCAN put the d states of Zn and Cd 1.6 to 3.2 eV too high.", "Energies are from the valence-band top, and states are counted down to −12 eV, or −17 for Zn 3d. A shell may have gaps between its marks, so its centre is a mean and needn't be a level. Weight in a distant band can pull a mark far out, and the centre too.", "The shares of the highest filled and the lowest empty state are means over any states that are degenerate with them. Those within 0.3 eV can differ, since a flatter band nearby can outweigh that state.", "The remaining notes are on the crystal's structure and ground state.", "The gap in r²SCAN is typically 20 to 30% too narrow, by our tests."], "caution": "Some of these results are doubtful; see the notes after them.", "structure": {"cell": {"a": 8.532, "c": 20.976}, "sites": [["Zn", "18b", 0.041, 0.5198, 0], ["B", "6a", 0, 0, 0.1094], ["B", "18b", 0.0042, 0.5017, 0.2564], ["B", "18b", 0.102, 0.2043, 0.4781], ["O", "6a", 0, 0, 0.4955], ["O", "18b", -0.0005, 0.16, 0.612], ["O", "18b", 0.023, 0.2213, 0.9187], ["O", "18b", 0.0261, 0.4373, 0.6947], ["O", "18b", 0.0704, 0.3755, 0.1371], ["Cl", "6a", 0, 0, 0.2747]], "relaxed_in": "r²SCAN", "starting_structure": "a calculated one from the Materials Project"}, "values": {"filled_shells": {"Zn 3d": {"electrons_per_atom": 10.0, "centre_eV": -4.23, "lower_mark_eV": -5.2, "upper_mark_eV": -2.4}, "B 2p": {"electrons_per_atom": 1.1, "centre_eV": -5.58, "lower_mark_eV": -7.8, "upper_mark_eV": -2.3}, "O 2p": {"electrons_per_atom": 5.0, "centre_eV": -3.37, "lower_mark_eV": -7.6, "upper_mark_eV": -0.4}, "Cl 3p": {"electrons_per_atom": 5.7, "centre_eV": -2.09, "lower_mark_eV": -4.4, "upper_mark_eV": -0.7}}, "shares_within_0.3_eV_of_the_valence_band_top_percent": {"O 2p": 91, "Zn 3d": 4, "Cl 3p": 3, "B 2p": 1, "the rest": 2}, "shares_within_0.3_eV_of_the_conduction_band_bottom_percent": {"O 2p": 9, "B 2p": 1, "Cl 3p": 1, "the rest": 88}, "shares_of_the_highest_filled_state_percent": {"O 2p": 95, "Cl 3p": 2, "Zn 3d": 1, "B 2p": 1, "the rest": 1}, "shares_of_the_lowest_empty_state_percent": {"O 2p": 8, "Cl 3p": 1, "the rest": 91}}, "ground_state": {"method": "r²SCAN", "program": "our DFT code", "energy_above_hull_meV_per_atom": 0, "magnetic_order": "none"}, "notes_on_the_results": {"notes": ["The rest of the states lies in shells that aren't named, such as most elements' outer s, or in no orbital, as between the atoms. At the conduction-band bottom it is so large that the named shells are a poor description. Most metals' empty p shells aren't projected on, so their neighbours' counts and shares take in part of that weight."]}, "run_times": {"this_property": ["Our DFT code, r²SCAN single point with density of states (48 atoms, 4×4×4 k-mesh, 8×8×8 k-mesh for the density of states): 1.7 min on 16 vCPUs (AMD EPYC)."]}}